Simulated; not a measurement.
{"material": "amorphous Nb₄₅Hf₄₄Ta₁₁ oxide", "nominal_atomic_percent": {"Hf": 13.41, "Nb": 13.72, "O": 69.51, "Ta": 3.35}, "how_its_cells_were_made": "The learned potential PET-MAD-S 1.6 cooled 6 melts of about 100 atoms (starting temperature 3900 to 4500 K) at 86 to 98 K/ps, with its pressure corrected to DFT's, to 45% of their starting temperature, and then to 300 K in a few ps. VASP, in r²SCAN+rVV10 without spin, then relaxed each glass's atoms and volume at 0 K. Springs kept the hot anions from pairing. So fast a quench leaves more disorder than a real glass has, and the composition may really crystallise or unmix.", "cell": "Number 5 of 6. One cell's values scatter about the glass's.", "atoms_in_the_cell": {"Hf": 13, "Nb": 14, "O": 71, "Ta": 4}, "structure": {"method": "A learned potential's quench, last relaxed in r²SCAN+rVV10 by our DFT code.", "cubic_cell_side_angstrom": 11.137, "positions_angstrom": {"Hf": [[3.12, 0.35, 7.3], [9.72, 4.91, 5.82], [0.15, 8.66, 10.78], [3.7, 9.1, 1.92], [7.45, 8.14, 6.29], [0.63, 2.04, 4.96], [3.5, 1.49, 4.18], [1.16, 3.62, 2.1], [1.13, 0.1, 2.13], [6.54, 3.11, 4.38], [5.82, 6.72, 11.02], [0.1, 7.45, 3.13], [2.18, 6.35, 1.07]], "Nb": [[4.67, 5.06, 2.62], [9.55, 10.29, 4.08], [2.6, 8.89, 5.39], [4.66, 3.24, 0.06], [8.92, 2.02, 7.07], [4.55, 3.25, 7.22], [7.68, 8.95, 1.68], [9.36, 2.21, 2.02], [7.67, 4.15, 9.11], [10.13, 7.08, 7.91], [0.25, 10.43, 8.01], [5.59, 10.23, 4.13], [7.06, 1.15, 10.56], [4.57, 6.08, 6.0]], "O": [[4.47, 7.17, 9.62], [9.93, 0.45, 7.5], [8.73, 6.51, 6.69], [1.96, 7.47, 10.58], [11.12, 5.76, 7.11], [6.97, 7.15, 1.74], [7.81, 2.4, 2.94], [2.13, 3.02, 3.82], [3.9, 9.48, 11.07], [1.44, 0.62, 8.45], [6.45, 9.8, 5.68], [7.59, 1.96, 5.82], [10.14, 0.53, 2.24], [9.08, 9.21, 5.46], [3.83, 9.83, 8.22], [8.22, 4.51, 4.54], [5.71, 4.65, 5.61], [3.25, 10.96, 2.49], [1.53, 0.51, 4.1], [5.56, 4.84, 0.73], [8.23, 8.4, 8.29], [10.1, 9.94, 9.52], [9.07, 8.05, 2.79], [6.49, 4.99, 3.06], [5.81, 7.13, 6.87], [8.11, 2.09, 8.81], [10.86, 8.58, 7.27], [7.77, 10.26, 3.24], [10.75, 2.97, 3.42], [4.05, 8.84, 4.04], [2.4, 1.9, 6.09], [4.35, 1.64, 8.15], [5.25, 1.38, 0.12], [10.31, 6.87, 9.81], [7.2, 10.94, 9.13], [11.1, 9.57, 3.28], [8.57, 1.86, 0.32], [5.58, 0.88, 3.75], [11.1, 7.11, 1.05], [5.72, 9.38, 2.29], [3.26, 7.65, 6.51], [4.2, 6.86, 1.39], [10.4, 3.56, 1.09], [8.59, 4.04, 7.37], [7.2, 7.25, 4.51], [3.52, 4.89, 7.04], [9.18, 8.9, 0.37], [10.48, 3.01, 6.27], [9.36, 4.46, 9.95], [4.87, 2.36, 5.57], [1.56, 10.16, 6.48], [1.37, 9.22, 9.15], [2.04, 8.04, 2.25], [7.01, 5.78, 9.7], [6.06, 3.83, 7.98], [1.52, 1.82, 1.32], [3.87, 10.85, 5.39], [4.04, 6.05, 4.09], [1.25, 7.87, 4.76], [10.06, 0.71, 4.94], [1.09, 9.98, 0.66], [4.73, 3.21, 3.15], [1.0, 4.89, 0.18], [1.15, 5.62, 2.74], [9.98, 6.19, 4.2], [7.47, 10.71, 0.47], [6.82, 8.46, 10.77], [9.0, 5.57, 1.58], [6.58, 3.16, 10.43], [3.92, 3.68, 9.7], [3.21, 4.32, 1.38]], "Ta": [[10.28, 5.37, 0.2], [8.13, 6.16, 3.28], [8.16, 9.49, 9.83], [3.29, 8.64, 9.58]]}}, "density": {"method": "The volume that VASP's r²SCAN+rVV10 gave after the learned potential's quench.", "known_error": "It was 4% from the measured density (root mean square) in 45 oxide glasses and dense films.", "g_per_cm3": 6.59}, "thermal_conductivity": {"method": "Calculated by the harmonic theory of Allen and Feldman, in r²SCAN+rVV10 without spin, by our plane-wave PAW DFT code. That relaxed the cell's atoms again at its volume, to 0.003 eV/Å, and found its force constants by perturbation theory, at 500 eV and Γ. They were interpolated to 4×4×4 wavevectors, with the long-ranged forces of the Born charges. A mode's diffusivity sums its couplings to the others by the heat flux, and we gave that sum's delta function a Gaussian's standard deviation of 1.1 meV, which is four spacings of the lower half of the modes. The modes have Bose–Einstein statistics, and the structure is frozen at every temperature. Anharmonicity, the long free paths of sound waves, any electrons' heat and a film's interfaces are left out.", "known_error": "It usually reads low, and it failed its check on films. For about 55 bulk oxide glasses at room temperature, it gave a median 0.8 of the measured value, and 0.65 to 1.1 for eight in ten. About a quarter of those were measured as diffusivities, which we multiplied by our own heat capacities. For 19 oxide and nitride films the median was 0.8 too, but that range was 0.5 to 1.6, and it predicted the changes between one laboratory's films no better than assuming none. In–Zn and In–Ga–Zn oxides read 0.45 to 0.75, and no oxide of Hf or Zr could be checked. Other temperatures are nearly unchecked, and the cold values can be much lower still, as Si₃N₄'s was at 100 K.", "at_300_k_w_per_m_k": 0.716, "along_x_y_and_z_at_300_k_w_per_m_k": [0.683, 0.745, 0.721], "by_temperature_w_per_m_k": {"100 K": 0.358, "150 K": 0.488, "200 K": 0.588, "250 K": 0.662, "300 K": 0.716, "400 K": 0.787, "500 K": 0.828, "600 K": 0.853}}, "dielectric_response": {"method": "Perturbation theory in r²SCAN+rVV10 by our DFT code, on a shifted 2×2×2 mesh, with the ions' part from the harmonic modes at Γ. One soft mode can dominate that part in a cell.", "known_error": "These weren't themselves checked against measurements. In 356 oxide cells both constants were a median 2% above those of a method in VASP, whose static constant erred by about 25% against measured oxides. That one was 1.6 to 1.8 times too high for five of nine films with much La or Zr, and only 0.4 to 0.6 of the four highest measured constants, those of Nb₂O₅, SrTa₂O₆, LaLuO₃ and a bismuth borate.", "electronic_dielectric_constant": 4.39, "static_dielectric_constant": 20.3, "mean_born_charges_e": {"Hf": 5.28, "Nb": 5.72, "O": -2.43, "Ta": 6.02}}, "run_times": ["r²SCAN+rVV10 relaxation, perturbation theory with a field and Allen–Feldman sums in our DFT code (102 atoms): 782 s on 16 vCPUs (AMD EPYC)."]}